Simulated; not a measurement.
{"material": "amorphous SiO₂/largely crystalline HfO₂ with an oxide layer of 75% W and 25% Sr", "family": "dipole layers between amorphous silica and largely crystalline hafnia", "design": {"dopant": "W", "codopant": "Sr", "share": 25}, "added_cations_1e14_per_cm2": {"Sr": 1.81, "W": 5.44}, "method": "Learned potentials made this structure. NEP89 quenched the two films, and PET-MAD relaxed them, and then, with every mass set to 25 u, melted the middle of the stack at 5000 K, held it at 3200 K for 4.5 ps, cooled it to 1400 K in 9 ps and then to 100 K, and relaxed it. r²SCAN at 500 eV (PAW, Γ point, dipole correction) then relaxed it for up to 12 steps, towards 0.12 eV/Å. Atoms tagged 0 stayed where the potentials put them, and those tagged 2 moved as one body. The undoped stacks' and crystalline oxides' values were calculated beforehand in the DFT code, with the same PAW files. A threshold shift is the vacuum step of a blank, which is the same stack with a layer of HfO₂, less this stack's.", "check_against_measurements": "This method missed its check: for six elements, differences between mean shifts were 0.32 V off, where 0.25 was allowed and predicting no change gives 0.44. That supports a large change's direction, and not its size. The other quantities are unchecked. Measured with Sr alone, in other stacks: the most negative of five caps of unknown dose (Kirsch et al., Applied Physics Letters, 2008), whose shifts were 0.25 to 0.6 V in size (Sivasubramani et al., VLSI Symposium 2007). No measured shift was compared for W.", "limits": "There is no silicon channel, gate metal or fixed charge, and the layer was put at the interface by hand. The potentials have no explicit long-range electrostatics. PET-MAD's energies favour large dipoles more than r²SCAN's do, so it probably exaggerates differences between layers. The slab's free faces can set its gap. The melt's height is fixed by an assumed volume for each oxide, which the added thickness mostly repeats.", "note": "This is one small glass. Its step scatters from glass to glass by 0.6 to 1.2 V, depending on the layer, so only the mean of many is a prediction. A state's shares are as the DFT code divides it among the atoms, and another division would give other shares.", "zero_of_the_shifts": "The blank only adds HfO₂ to HfO₂, which should shift nothing, yet its vacuum step lies 0.26 ± 0.05 V from that of the stack with no layer, for an unknown cause. So the zero of these shifts is unsure by about that much, and those from the blank were mostly more negative than the measured ones.", "threshold_shift_of_all_cells_V": {"mean": -0.501, "standard_error": 0.077, "cells": 128, "mean_from_the_stack_with_no_layer": -0.236}, "r2SCAN": {"vacuum_step_hafnia_less_silica_eV": -0.527, "slab_gap_eV": 3.14, "highest_filled_state_shares": {"Si": 0.0, "O": 0.95, "Hf": 0.05, "W": 0.0, "Sr": 0.0}, "lowest_empty_state_shares": {"Si": 0.0, "O": 0.39, "Hf": 0.09, "W": 0.52, "Sr": 0.0}, "threshold_shift_V": -1.079, "largest_force_left_eV_per_angstrom": 0.083, "dopants": {"Sr": {"effective_coordination_number": 5.56, "oxygen_bond_angstrom": 2.574, "share_of_its_oxygens_on_Si": 0.22, "share_of_its_oxygens_on_Hf": 0.22}, "W": {"effective_coordination_number": 4.35, "oxygen_bond_angstrom": 1.82, "share_of_its_oxygens_on_Si": 0.14, "share_of_its_oxygens_on_Hf": 0.64}}, "Si_O_Si_bridges": 44, "oxygens_on_one_Si": 8, "O_O_bonds": 0}, "structure_from_the_learned_potentials": {"cell_angstrom": [10.5, 10.5, 31.0], "elements": "Si Si O O Si O O Si O Si Si Si O O O O Si Si O O O O Si O O O O O Si O Si O O O O O Si O Si O Si O O O O O O O O O Si O Si Si Si Si O Si O O O O O Si Si O O O O O O Si O Hf O Hf O O O O O O O O O Hf O Hf Hf O O O O O O Hf Hf O Hf Hf O O O O O O Hf Hf O Hf Hf Hf O O Hf O Hf O O Hf O Hf O O Hf Hf O Hf O O O O O O Hf O O O O Hf O Hf O O W O O W O O Sr O O O W O O O O O O O O O O W Sr O O W O W", "tags": "0110000100011010001011010101101001010110101110000001011100011110110101012221211111212112122112121111211222211121222122222222121122211122112211111111111111111111111111111111", "positions_angstrom": [[4.136, 7.156, 6.635], [7.47, 0.318, 11.727], [7.739, 1.793, 11.094], [8.192, 3.64, 8.954], [0.783, 10.255, 6.287], [3.46, 0.611, 9.32], [5.888, 6.121, 8.854], [4.231, 6.271, 11.876], [10.328, 5.417, 8.232], [1.398, 2.364, 6.781], [1.23, 7.497, 6.207], [7.384, 5.695, 12.326], [8.429, 9.576, 11.257], [1.045, 3.868, 6.357], [2.516, 2.844, 10.267], [9.166, 0.664, 9.153], [3.33, 0.616, 7.712], [4.938, 7.411, 9.251], [4.926, 5.062, 16.152], [4.761, 0.127, 7.173], [4.882, 1.762, 13.59], [8.305, 5.331, 13.638], [5.347, 4.935, 7.832], [3.25, 0.797, 11.855], [4.253, 4.158, 8.741], [8.034, 7.051, 11.703], [7.31, 9.97, 7.388], [1.233, 6.397, 10.264], [9.151, 8.102, 11.163], [4.71, 5.647, 6.516], [8.345, 3.196, 10.514], [0.608, 2.029, 8.162], [0.932, 1.259, 5.652], [0.995, 0.733, 10.434], [3.703, 7.352, 8.194], [3.817, 4.873, 11.23], [5.804, 9.42, 7.457], [4.984, 2.559, 10.921], [8.846, 5.735, 18.256], [8.168, 1.87, 7.007], [10.421, 1.61, 9.572], [9.794, 10.191, 6.884], [7.678, 0.391, 13.355], [5.86, 0.161, 11.591], [2.735, 6.792, 12.476], [0.265, 6.257, 5.763], [1.03, 7.616, 7.836], [5.348, 8.243, 6.389], [2.071, 10.156, 7.306], [5.714, 8.797, 8.96], [7.937, 3.423, 7.38], [9.952, 2.845, 10.518], [8.584, 0.428, 7.631], [2.528, 1.23, 10.466], [3.947, 3.623, 10.248], [1.169, 6.679, 11.879], [6.418, 3.913, 7.203], [10.377, 4.962, 6.67], [2.784, 7.264, 5.779], [4.522, 7.425, 10.787], [0.112, 7.987, 11.965], [0.367, 5.491, 12.66], [7.675, 4.415, 11.344], [0.256, 6.779, 9.001], [4.842, 1.366, 12.073], [5.746, 5.978, 12.57], [2.973, 2.084, 7.083], [9.528, 7.669, 9.622], [0.846, 8.879, 5.436], [10.074, 5.976, 17.269], [8.918, 4.305, 6.425], [9.911, 5.468, 14.001], [3.529, 0.328, 25.5], [10.149, 7.326, 24.036], [6.015, 2.076, 23.736], [8.407, 5.487, 21.371], [6.013, 5.576, 23.743], [2.179, 0.196, 21.451], [9.819, 3.869, 21.792], [7.019, 10.073, 15.827], [7.284, 3.764, 21.701], [3.561, 8.523, 17.671], [0.764, 9.074, 23.744], [0.694, 1.448, 16.062], [0.762, 5.577, 23.749], [10.203, 7.852, 16.417], [7.201, 2.039, 19.837], [2.236, 2.077, 25.128], [5.79, 3.623, 20.218], [8.778, 3.825, 25.505], [8.738, 2.082, 23.54], [0.88, 5.596, 19.872], [9.922, 0.466, 21.916], [3.491, 2.083, 23.544], [7.44, 7.39, 21.686], [10.149, 3.826, 24.033], [3.348, 2.004, 21.437], [0.765, 7.932, 18.3], [8.253, 2.488, 18.006], [8.565, 2.165, 21.47], [6.014, 9.075, 23.741], [8.897, 4.369, 19.245], [1.701, 0.078, 18.561], [3.49, 9.074, 23.547], [3.527, 3.826, 25.502], [8.736, 5.575, 23.548], [2.235, 5.575, 25.133], [3.458, 9.045, 21.513], [6.44, 3.422, 17.873], [8.554, 9.098, 21.431], [2.235, 9.074, 25.131], [0.64, 0.511, 20.235], [8.778, 0.329, 25.495], [8.776, 7.326, 25.506], [7.484, 9.074, 25.129], [10.004, 7.265, 21.774], [10.152, 0.326, 24.028], [6.336, 3.825, 25.554], [3.486, 5.575, 23.546], [7.486, 2.077, 25.125], [3.526, 7.325, 25.501], [4.902, 0.327, 24.03], [6.339, 0.328, 25.554], [1.086, 3.824, 25.56], [0.519, 3.701, 19.235], [7.484, 5.575, 25.131], [8.996, 6.749, 19.558], [5.961, 7.478, 20.258], [1.089, 0.327, 25.554], [1.086, 7.328, 25.564], [6.336, 7.326, 25.557], [1.7, 2.495, 20.349], [4.663, 0.34, 21.921], [4.599, 1.885, 19.877], [4.898, 3.826, 24.029], [8.738, 9.072, 23.546], [4.55, 3.621, 21.806], [7.413, 0.294, 21.628], [0.764, 2.078, 23.741], [4.899, 7.324, 24.03], [5.621, 7.096, 18.212], [5.924, 0.304, 20.198], [3.44, 0.406, 16.175], [1.964, 7.94, 20.769], [8.855, 0.7, 14.722], [9.773, 1.984, 19.705], [7.548, 5.593, 17.327], [1.024, 3.182, 16.074], [9.553, 9.682, 15.325], [4.514, 4.677, 18.933], [2.061, 0.661, 14.086], [10.09, 9.23, 20.088], [10.124, 1.364, 13.721], [8.205, 1.978, 15.862], [2.503, 9.734, 17.145], [2.49, 3.042, 15.063], [4.69, 9.161, 19.989], [1.43, 8.96, 15.892], [10.145, 6.867, 14.742], [8.596, 0.419, 17.914], [4.694, 7.433, 21.852], [8.388, 8.183, 17.292], [1.856, 3.699, 17.635], [9.995, 3.235, 17.44], [5.878, 0.098, 18.123], [7.359, 9.71, 17.498], [4.908, 2.441, 15.839], [6.635, 5.536, 20.108], [7.234, 9.082, 19.716], [5.677, 5.344, 17.689], [10.434, 4.206, 14.92], [0.46, 7.368, 19.993]]}, "structure_after_r2SCAN": {"cell_angstrom": [10.5, 10.5, 31.0], "elements": "Si Si O O Si O O Si O Si Si Si O O O O Si Si O O O O Si O O O O O Si O Si O O O O O Si O Si O Si O O O O O O O O O Si O Si Si Si Si O Si O O O O O Si Si O O O O O O Si O Hf O Hf O O O O O O O O O Hf O Hf Hf O O O O O O Hf Hf O Hf Hf O O O O O O Hf Hf O Hf Hf Hf O O Hf O Hf O O Hf O Hf O O Hf Hf O Hf O O O O O O Hf O O O O Hf O Hf O O W O O W O O Sr O O O W O O O O O O O O O O W Sr O O W O W", "tags": "0110000100011010001011010101101001010110101110000001011100011110110101012221211111212112122112121111211222211121222122222222121122211122112211111111111111111111111111111111", "positions_angstrom": [[4.136, 7.156, 6.635], [7.498, 0.391, 11.752], [7.725, 1.836, 11.044], [8.192, 3.64, 8.954], [0.783, 10.255, 6.287], [3.46, 0.611, 9.32], [5.888, 6.121, 8.854], [4.235, 6.291, 11.878], [10.328, 5.417, 8.232], [1.398, 2.364, 6.781], [1.23, 7.497, 6.207], [7.408, 5.757, 12.331], [8.426, 9.626, 11.278], [1.045, 3.868, 6.357], [2.523, 2.848, 10.273], [9.166, 0.664, 9.153], [3.33, 0.616, 7.712], [4.938, 7.411, 9.251], [5.039, 5.445, 16.114], [4.761, 0.127, 7.173], [4.789, 1.905, 13.594], [8.309, 5.457, 13.666], [5.347, 4.935, 7.832], [3.271, 0.818, 11.85], [4.253, 4.158, 8.741], [8.046, 7.103, 11.682], [7.31, 9.97, 7.388], [1.23, 6.411, 10.263], [9.161, 8.158, 11.142], [4.71, 5.647, 6.516], [8.366, 3.237, 10.517], [0.608, 2.029, 8.162], [0.932, 1.259, 5.652], [1.0, 0.74, 10.43], [3.703, 7.352, 8.194], [3.82, 4.892, 11.228], [5.804, 9.42, 7.457], [4.997, 2.585, 10.915], [8.934, 6.097, 18.238], [8.168, 1.87, 7.007], [10.422, 1.612, 9.572], [9.794, 10.191, 6.884], [7.784, 0.598, 13.348], [5.882, 0.219, 11.689], [2.741, 6.822, 12.457], [0.265, 6.257, 5.763], [1.03, 7.616, 7.836], [5.348, 8.243, 6.389], [2.071, 10.156, 7.306], [5.714, 8.797, 8.96], [7.937, 3.423, 7.38], [9.965, 2.859, 10.512], [8.584, 0.428, 7.631], [2.534, 1.233, 10.468], [3.946, 3.639, 10.251], [1.172, 6.753, 11.867], [6.418, 3.913, 7.203], [10.377, 4.962, 6.67], [2.784, 7.264, 5.779], [4.529, 7.435, 10.783], [0.133, 8.073, 11.912], [0.338, 5.625, 12.685], [7.732, 4.462, 11.367], [0.256, 6.779, 9.001], [4.84, 1.424, 12.093], [5.759, 5.998, 12.555], [2.973, 2.084, 7.083], [9.529, 7.687, 9.605], [0.846, 8.879, 5.436], [10.174, 6.295, 17.252], [8.918, 4.305, 6.425], [9.904, 5.684, 14.04], [3.592, 0.695, 25.482], [10.212, 7.692, 24.018], [6.078, 2.443, 23.718], [8.468, 5.849, 21.354], [6.076, 5.942, 23.726], [2.252, 0.55, 21.427], [9.889, 4.234, 21.747], [7.128, 10.402, 15.83], [7.345, 4.138, 21.68], [3.614, 8.854, 17.69], [0.827, 9.441, 23.726], [0.822, 1.788, 16.096], [0.825, 5.943, 23.732], [10.286, 8.155, 16.377], [7.254, 2.414, 19.817], [2.299, 2.444, 25.11], [5.836, 3.998, 20.209], [8.841, 4.192, 25.487], [8.802, 2.448, 23.523], [0.942, 5.965, 19.889], [9.98, 0.831, 21.899], [3.555, 2.45, 23.526], [7.504, 7.754, 21.658], [10.212, 4.193, 24.015], [3.411, 2.36, 21.431], [0.822, 8.273, 18.274], [8.324, 2.83, 18.0], [8.616, 2.522, 21.457], [6.077, 9.442, 23.723], [8.956, 4.736, 19.234], [1.762, 0.409, 18.559], [3.553, 9.441, 23.53], [3.59, 4.192, 25.485], [8.799, 5.942, 23.53], [2.298, 5.941, 25.115], [3.536, 9.408, 21.496], [6.522, 3.786, 17.819], [8.62, 9.461, 21.415], [2.298, 9.441, 25.114], [0.713, 0.876, 20.233], [8.841, 0.695, 25.477], [8.839, 7.692, 25.488], [7.547, 9.441, 25.111], [10.074, 7.637, 21.757], [10.215, 0.693, 24.01], [6.4, 4.191, 25.536], [3.55, 5.942, 23.528], [7.549, 2.444, 25.107], [3.59, 7.692, 25.483], [4.965, 0.693, 24.012], [6.402, 0.694, 25.536], [1.15, 4.191, 25.542], [0.563, 4.061, 19.294], [7.547, 5.941, 25.113], [9.077, 7.12, 19.532], [6.031, 7.839, 20.234], [1.152, 0.694, 25.536], [1.149, 7.695, 25.546], [6.399, 7.693, 25.539], [1.74, 2.845, 20.387], [4.733, 0.708, 21.9], [4.651, 2.254, 19.858], [4.961, 4.192, 24.011], [8.801, 9.439, 23.528], [4.607, 3.99, 21.779], [7.468, 0.656, 21.602], [0.827, 2.444, 23.723], [4.962, 7.69, 24.012], [5.727, 7.477, 18.165], [5.98, 0.677, 20.176], [3.526, 0.74, 16.208], [2.046, 8.31, 20.734], [8.938, 1.012, 14.714], [9.817, 2.336, 19.704], [7.644, 5.96, 17.295], [1.119, 3.525, 16.157], [9.659, 10.022, 15.337], [4.604, 5.065, 18.894], [2.213, 1.122, 14.125], [10.167, 9.589, 20.089], [10.205, 1.684, 13.721], [8.281, 2.302, 15.841], [2.559, 10.061, 17.145], [2.596, 3.456, 15.145], [4.764, 9.53, 19.968], [1.518, 9.261, 15.872], [10.098, 7.132, 14.707], [8.68, 0.76, 17.92], [4.765, 7.798, 21.824], [8.511, 8.53, 17.288], [1.933, 4.017, 17.734], [10.07, 3.573, 17.469], [5.973, 0.47, 18.098], [7.448, 10.044, 17.506], [5.011, 2.76, 15.857], [6.71, 5.904, 20.062], [7.314, 9.443, 19.688], [5.782, 5.719, 17.659], [10.485, 4.485, 14.985], [0.528, 7.74, 19.985]]}, "run_times": ["melt and quench of 2 cells with the learned potential PET-MAD, 64 runs (172 atoms): 2,326 to 5,954 s each on 4 vCPUs (AMD EPYC, Intel Xeon).", "r²SCAN relaxation, 128 runs (172 atoms): 147 to 1,812 s each on 16 vCPUs (AMD EPYC, Intel Xeon).", "HSE06 single point, 4 runs (172 atoms): 486 to 867 s each on 16 vCPUs (AMD EPYC, Intel Xeon)."]}